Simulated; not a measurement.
{"formula": "La2O3", "space_group": "P-3m1", "property": "a dopant's or impurity's charge states, levels and formation energy", "of": {"defect": "interstitial Ru"}, "series": ["Guests between the atoms in La2O3 (P-3m1)", "Ru between the atoms in different crystals"], "results": {"r²SCAN": {"method": {"name": "r²SCAN supercell at one k-point, searched from several starting structures in PBEsol, corrected for its size, and set against HSE06's band edges, with the energies of the states that are stable or nearly so from a larger supercell of 120 atoms", "program": "VASP 6.6.1 for the supercells and the alignment of the band edges, and our DFT code for the host's permittivities, gap in HSE06 and competing phases, with our own scripts for the search, the relaxations and the size correction", "known_error": "As it's run here, against 10 measured levels of interstitials (all in Si or Ge), this method was 0.08 eV off on average, or 7% of the gap (18% at worst), where guessing mid-gap is 27% off. Any that it didn't find in the gap (2) count as at its edge. That passed our mark. As it's run here, against 33 measured levels of 4d and 5d metals on a site (21 in Si or Ge), this method was 0.18 eV off on average, or 14% of the gap (35% at worst), and mostly too high, where guessing mid-gap is 26% off. Any that it didn't find in the gap (5) count as at its edge. That passed our mark. The tests of the method as it's run here weren't blind: the calculation, and our rules for which values count, were refined after results on those cases had been seen, though nothing was fitted to them. Formation energies were checked only for 8 interstitial 3d metals in Si, and were 0.43 eV (16%) from measured ones on average, and mostly too low.", "formation_energies": "They are VASP's, all lowered by 0.08 eV, which is our DFT code's difference from it on single points at a charge of +2, each with its own elements. That is because VASP's PAW files here are lighter. At a charge of +6 the shifted energy still lies about 0.21 eV above our DFT code's."}, "values": {"host_band_gap_in_HSE06_eV": 5.28, "stable_charges": [6, 5, 4, 3, 2, 1, 0], "further_charges_may_be_stable": true, "transition_levels": [{"charges": "+6/+5", "above_valence_band_eV": 0.08, "below_conduction_band_eV": 5.21}, {"charges": "+5/+4", "above_valence_band_eV": 1.0, "below_conduction_band_eV": 4.29}, {"charges": "+4/+3", "above_valence_band_eV": 1.17, "below_conduction_band_eV": 4.11}, {"charges": "+3/+2", "above_valence_band_eV": 1.69, "below_conduction_band_eV": 3.6}, {"charges": "+2/+1", "above_valence_band_eV": 3.39, "below_conduction_band_eV": 1.9}, {"charges": "+1/0", "above_valence_band_eV": 3.83, "below_conduction_band_eV": 1.45}], "formation_energy_with_fermi_level_at_valence_band_top_eV": {"+6": -5.98, "+5": -5.9, "+4": -4.9, "+3": -3.73, "+2": -2.04, "+1": 1.35, "0": 5.18}, "formation_energy_with_fermi_level_in_mid_gap_eV": 3.24, "growth_for_these_energies": {"favours_the_defect": "most", "chemical_potentials_from_elements_at_0_K_eV": {"Ru": 0.0}, "in_equilibrium_with": ["elemental Ru"]}, "unpaired_electrons": {"+6": 2, "+5": 3, "+4": null, "+3": 1, "+2": 0, "+1": 1, "0": 0}, "capture_of_a_carrier": {"charge_before": 1, "captures": "hole", "zero_phonon_line_eV": 3.39, "relaxation_energy_eV": 1.37, "mean_phonon_energy_meV": 42, "huang_rhys_factor": 32.3, "classical_barrier_to_nonradiative_capture_eV": 0.75, "emission_peak_if_radiative_eV": 2.02, "emission_width_at_300_K_eV": 0.69}}, "bader_charges": {"method": "Bader's partition of r²SCAN's density in our DFT code, on VASP's structures and spins, in units of e. They are usually much smaller than formal charges.", "by_the_cell's_charge": {"+6": {"guest": 2.03, "nearest_neighbours": [{"element": "O", "count": 7, "mean_charge": -1.11, "in_the_perfect_crystal": -1.38}]}, "+5": {"guest": 2.02, "nearest_neighbours": [{"element": "O", "count": 6, "mean_charge": -1.18, "in_the_perfect_crystal": -1.37}]}, "+4": {"guest": 1.56, "nearest_neighbours": [{"element": "O", "count": 7, "mean_charge": -1.21, "in_the_perfect_crystal": -1.38}]}, "+3": {"guest": 1.34, "nearest_neighbours": [{"element": "O", "count": 6, "mean_charge": -1.26, "in_the_perfect_crystal": -1.37}]}, "+2": {"guest": 0.99, "nearest_neighbours": [{"element": "O", "count": 6, "mean_charge": -1.28, "in_the_perfect_crystal": -1.37}]}, "+1": {"guest": 0.64, "nearest_neighbours": [{"element": "O", "count": 6, "mean_charge": -1.31, "in_the_perfect_crystal": -1.37}]}, "0": {"guest": 0.33, "nearest_neighbours": [{"element": "La", "count": 1, "mean_charge": 1.73, "in_the_perfect_crystal": 2.09}, {"element": "O", "count": 4, "mean_charge": -1.32, "in_the_perfect_crystal": -1.39}]}}}, "second_code": {"method": "Our DFT code repeated the stable states in r²SCAN as single points on VASP's structures and spins, with its own PAW files and its own energies of the elements. It then searched each for a lower electronic state, with the spin free and the atoms held. The structures, the band edges, any change in a larger supercell and any hydrogen-like estimate are taken from the first calculation, so those aren't checked.", "levels_above_valence_band": {"(+6/+5)": {"VASP_eV": 0.08, "dft_eV": 0.12, "difference_as_percent_of_the_gap": 0.7}, "(+5/+4)": {"VASP_eV": 1.0, "dft_eV": 1.11, "difference_as_percent_of_the_gap": 2.1}, "(+4/+3)": {"VASP_eV": 1.17, "dft_eV": 1.19, "difference_as_percent_of_the_gap": 0.4}, "(+3/+2)": {"VASP_eV": 1.69, "dft_eV": 1.73, "difference_as_percent_of_the_gap": 0.9}, "(+2/+1)": {"VASP_eV": 3.39, "dft_eV": 3.38, "difference_as_percent_of_the_gap": -0.2}, "(+1/0)": {"VASP_eV": 3.83, "dft_eV": 3.82, "difference_as_percent_of_the_gap": -0.2}}, "formation_energy_from_the_elements_in_mid_gap": {"VASP_eV": 3.32, "dft_eV": 3.24, "difference_as_percent": -2.4}, "search_by_charge": {"+6": "It found no state more than 0.05 eV lower.", "+5": "It found no state more than 0.05 eV lower.", "+4": "It found no state more than 0.05 eV lower.", "+3": "It found no state more than 0.05 eV lower.", "+2": "It found no state more than 0.05 eV lower.", "+1": "It found no state more than 0.05 eV lower.", "0": "It found no state more than 0.05 eV lower."}}, "g0w0": {"method": "Our DFT code ran G₀W₀ from r²SCAN, without spin–orbit coupling, on the host's own cell, with a k-mesh of 5×5×4, and on the defect's closed shells, with the supercell's 60 sites and one k-point. A closed shell's quasiparticle gives the level with the atoms held, and our own code corrects that for the cell's size, taking its charge as a point. VASP's energy of the relaxation that follows is added where an electron leaves, and subtracted where one arrives. A level that takes several electrons at once is the mean of its steps. These levels weren't converged in the cell's size or checked against measurements, and a d or f level can depend strongly on the functional from which G₀W₀ starts.", "host's_gap_eV": 5.56, "levels": {"(+4/+3)": {"r²SCAN's_level_as_percent_of_HSE06's_gap": 22, "G₀W₀'s_level_above_its_valence_band_eV": 1.2, "as_percent_of_its_gap": 22, "steps": [{"from_charge": 4, "to_charge": 3, "G₀W₀'s_level_with_the_atoms_held_eV": 2.93, "r²SCAN's_relaxation_energy_eV": 1.84, "change_in_a_larger_supercell_eV": 0.11}]}, "(+3/+2)": {"r²SCAN's_level_as_percent_of_HSE06's_gap": 32, "G₀W₀'s_level_above_its_valence_band_eV": 1.72, "as_percent_of_its_gap": 31, "steps": [{"from_charge": 2, "to_charge": 3, "G₀W₀'s_level_with_the_atoms_held_eV": 0.94, "r²SCAN's_relaxation_energy_eV": 0.68, "change_in_a_larger_supercell_eV": 0.1}]}, "(+2/+1)": {"r²SCAN's_level_as_percent_of_HSE06's_gap": 64, "G₀W₀'s_level_above_its_valence_band_eV": 3.43, "as_percent_of_its_gap": 62, "steps": [{"from_charge": 2, "to_charge": 1, "G₀W₀'s_level_with_the_atoms_held_eV": 4.87, "r²SCAN's_relaxation_energy_eV": 1.45}]}, "(+1/0)": {"r²SCAN's_level_as_percent_of_HSE06's_gap": 73, "G₀W₀'s_level_above_its_valence_band_eV": 3.95, "as_percent_of_its_gap": 71, "steps": [{"from_charge": 0, "to_charge": 1, "G₀W₀'s_level_with_the_atoms_held_eV": 2.14, "r²SCAN's_relaxation_energy_eV": 1.86, "change_in_a_larger_supercell_eV": -0.05}]}}}}, "HSE06": {"method": {"name": "HSE06 supercell at one k-point, with the atoms relaxed from where r²SCAN left them after a search in PBEsol, and corrected for its size, with r²SCAN's changes of energy in a larger supercell of 120 atoms", "program": "Our DFT code, after the semilocal runs in VASP 6.6.1, with our own scripts for the search, the relaxations and the size correction", "known_error": "As it's run here, against 9 measured levels of interstitials (all in Si or Ge), this method was 0.13 eV off on average, or 12% of the gap (28% at worst), where guessing mid-gap is 26% off. Any that it didn't find in the gap (2) count as at its edge. That missed our pass mark, since it lacked over a fifth of the levels. It gave no value for 1 more. As it's run here, against 33 measured levels of 4d and 5d metals on a site (21 in Si or Ge), this method was 0.12 eV off on average, or 10% of the gap (32% at worst), and mostly too high, where guessing mid-gap is 26% off. Any that it didn't find in the gap (6) count as at its edge. That passed our mark. The tests of the method as it's run here weren't blind: the calculation, and our rules for which values count, were refined after results on those cases had been seen, though nothing was fitted to them."}, "values": {"host_band_gap_eV": 5.23, "stable_charges": [5, 4, 3, 2, 1, 0], "further_charges_may_be_stable": true, "transition_levels": [{"charges": "+5/+4", "above_valence_band_eV": 0.83, "below_conduction_band_eV": 4.4}, {"charges": "+4/+3", "above_valence_band_eV": 1.12, "below_conduction_band_eV": 4.11}, {"charges": "+3/+2", "above_valence_band_eV": 1.62, "below_conduction_band_eV": 3.61}, {"charges": "+2/+1", "above_valence_band_eV": 3.38, "below_conduction_band_eV": 1.86}, {"charges": "+1/0", "above_valence_band_eV": 3.81, "below_conduction_band_eV": 1.42}], "capture_of_a_carrier": {"charge_before": 1, "captures": "hole", "zero_phonon_line_eV": 3.38, "relaxation_energy_eV": 1.5, "mean_phonon_energy_meV": 45, "huang_rhys_factor": 33.1, "classical_barrier_to_nonradiative_capture_eV": 0.59, "emission_peak_if_radiative_eV": 1.88, "emission_width_at_300_K_eV": 0.73}}}, "DD-RSH-CAM": {"method": {"name": "DD-RSH-CAM supercell at one k-point, with the atoms relaxed from where r²SCAN left them after a search in PBEsol, and corrected for its size, with r²SCAN's changes of energy in a larger supercell of 120 atoms", "program": "Our DFT code, after the semilocal runs in VASP 6.6.1, with our own scripts for the search, the relaxations and the size correction", "known_error": "As it's run here, against 9 measured levels of interstitials (all in Si or Ge), this method was 0.23 eV off on average, or 20% of the gap (54% at worst), and mostly too high, where guessing mid-gap is 26% off. Any that it didn't find in the gap (2) count as at its edge. That missed our pass mark, since it lacked over a fifth of the levels. It gave no value for 1 more. As it's run here, against 31 measured levels of 4d and 5d metals on a site (21 in Si or Ge), this method was 0.17 eV off on average, or 13% of the gap (32% at worst), and mostly too high, where guessing mid-gap is 25% off. Any that it didn't find in the gap (6) count as at its edge. That passed our mark. It gave no value for 2 more. The tests of the method as it's run here weren't blind: the calculation, and our rules for which values count, were refined after results on those cases had been seen, though nothing was fitted to them."}, "values": {"host_band_gap_eV": 6.23, "stable_charges": [5, 4, 3, 2, 1, 0], "further_charges_may_be_stable": true, "transition_levels": [{"charges": "+5/+4", "above_valence_band_eV": 1.49, "below_conduction_band_eV": 4.74}, {"charges": "+4/+3", "above_valence_band_eV": 1.85, "below_conduction_band_eV": 4.39}, {"charges": "+3/+2", "above_valence_band_eV": 2.31, "below_conduction_band_eV": 3.92}, {"charges": "+2/+1", "above_valence_band_eV": 4.01, "below_conduction_band_eV": 2.23}, {"charges": "+1/0", "above_valence_band_eV": 4.62, "below_conduction_band_eV": 1.61}], "capture_of_a_carrier": {"charge_before": 3, "captures": "electron", "zero_phonon_line_eV": 3.92, "relaxation_energy_eV": 0.94, "mean_phonon_energy_meV": 56, "huang_rhys_factor": 16.8, "classical_barrier_to_nonradiative_capture_eV": 2.36, "emission_peak_if_radiative_eV": 2.98, "emission_width_at_300_K_eV": 0.61}}}}, "agreement": "The functionals r²SCAN, HSE06 and DD-RSH-CAM agree that this defect can turn positive (a donor level), but not on its charges: in r²SCAN it is stable at a charge of +6, +5, +4, +3, +2, +1 and 0; in HSE06 and DD-RSH-CAM at +5, +4, +3, +2, +1 and 0. A level counts here however deep it is, and needn't dope the crystal. Further charges may be stable in each. Of the levels that can be compared, (+4/+3) differs most: r²SCAN, HSE06 and DD-RSH-CAM put it 22%, 21% and 30% of the way up their gaps, and differ by 9% of the gap. These results aren't independent: the hybrids start from r²SCAN's structures and spins, or from each other's, and try no other charge, and r²SCAN takes HSE06's band edges. At a charge of +4 their spins differ, with a net moment of 0 μB in r²SCAN, 2 μB in HSE06 and 2 μB in DD-RSH-CAM.", "formation_energy_from_the_elements_in_mid_gap": {"about": "The guest comes from its element at 0 K, and any atom that it replaces returns to its own, so no compound limits their chemical potentials. The Fermi level is in the middle of HSE06's gap, and each method has its own lowest charge there. The elements have r²SCAN's structures and magnetic orders in each method, but for weak moments and moves worth under 0.05 eV, and any change that r²SCAN found in a larger supercell is added in each. Unless it's noted otherwise, the r²SCAN and rev-vdW-DF2 values are VASP's, shifted by our DFT code's difference from it on single points in r²SCAN. The HSE06 value comes from the same code and supercells as its levels, with no dispersion forces. The rev-vdW-DF2 value comes from single points in VASP on r²SCAN's structures and spins, at each charge within 0.5 eV of the lowest in r²SCAN. HSE06's and rev-vdW-DF2's formation energies haven't been checked against measurements. HSE06's value rests on elemental Ru, and a hybrid is poorly suited to a metal with partly filled d bands.", "r²SCAN": {"program": "VASP, shifted towards our DFT code", "charge": 2, "energy_eV": 3.24}, "HSE06": {"program": "our DFT code", "charge": 2, "energy_eV": 2.86, "by_charge_with_fermi_level_at_valence_band_top_eV": {"+5": -5.94, "+4": -5.11, "+3": -3.99, "+2": -2.37, "+1": 1.0, "0": 4.82}}, "rev-vdW-DF2": {"program": "VASP, shifted towards our DFT code", "charge": 2, "energy_eV": 3.5}, "agreement": {"on_the_sign": "they agree", "spread_eV": 0.64, "spread_as_percent_of_the_mean_size": 20}}, "explaining_quantities": {"about": "These are for the first supercell, and the charges that came out stable, except those whose energy is only an estimate. Each functional relaxes from the last one's structure, and stops once it's predicted to gain under 8 meV more (16 in r²SCAN, after its first step), so distances may be a few hundredths of an Å off its own minimum, or still the last one's. One k-point can split bonds that should be equal, by as much as 6% for a soft centre in a narrow gap, and so a splitting of that size doesn't show a real distortion. A guest's move off its site may be false too. Orbitals are Kohn–Sham ones at the supercell's one k-point, which misses the band edges, and count from that functional's own valence-band top with no correction for the cell's charge, so they aren't transition levels. The nearest atoms needn't all be bonded.", "host_band_edges_on_r²SCAN's_structure_with_the_mean_potentials_aligned": {"r²SCAN": {"valence_band_top_eV": 0.0, "conduction_band_bottom_eV": 4.24}, "HSE06": {"valence_band_top_eV": -0.69, "conduction_band_bottom_eV": 4.59}}, "host_static_permittivity_in_r²SCAN_principal_values": [26.0, 26.0, 26.7], "r²SCAN": {"moments_and_shares": "within VASP's atomic spheres", "by_charge": {"+6": {"nearest_atoms_Å": {"O": [1.91, 1.94, 1.94, 1.94, 2.16, 2.17, 2.17]}, "largest_move_of_a_host_atom_Å": 0.79, "the_cell's_moment_μB": 2, "moment_on_the_guest_μB": 1.08, "highest_filled_orbital": {"eV": -0.14, "percent_on_the_guest": 0}, "lowest_empty_orbital": {"eV": 0.59, "percent_on_the_guest": 54}}, "+5": {"nearest_atoms_Å": {"O": [1.98, 1.98, 1.98, 1.99, 1.99, 1.99]}, "largest_move_of_a_host_atom_Å": 0.58, "the_cell's_moment_μB": 3, "moment_on_the_guest_μB": 1.96, "highest_filled_orbital": {"eV": -0.06, "percent_on_the_guest": 6}, "lowest_empty_orbital": {"eV": 1.36, "percent_on_the_guest": 69}}, "+4": {"is_settled": false, "nearest_atoms_Å": {"O": [2.08, 2.1, 2.11, 2.11, 2.15, 2.15, 2.15]}, "largest_move_of_a_host_atom_Å": 0.56, "the_cell's_moment_μB": 0, "highest_filled_orbital": {"eV": 0.18, "percent_on_the_guest": 53}, "lowest_empty_orbital": {"eV": 2.07, "percent_on_the_guest": 60}}, "+3": {"nearest_atoms_Å": {"O": [2.13, 2.13, 2.14, 2.14, 2.14, 2.14]}, "largest_move_of_a_host_atom_Å": 0.33, "the_cell's_moment_μB": 1, "moment_on_the_guest_μB": 0.85, "highest_filled_orbital": {"eV": 0.41, "percent_on_the_guest": 61}, "lowest_empty_orbital": {"eV": 1.41, "percent_on_the_guest": 80}}, "+2": {"nearest_atoms_Å": {"O": [2.18, 2.18, 2.18, 2.19, 2.18, 2.19]}, "largest_move_of_a_host_atom_Å": 0.3, "the_cell's_moment_μB": 0, "highest_filled_orbital": {"eV": 1.1, "percent_on_the_guest": 79}, "lowest_empty_orbital": {"eV": 3.77, "percent_on_the_guest": 67}}, "+1": {"nearest_atoms_Å": {"O": [2.2, 2.2, 2.21, 2.21, 2.51, 2.51]}, "largest_move_of_a_host_atom_Å": 0.28, "the_cell's_moment_μB": 1, "moment_on_the_guest_μB": 0.85, "highest_filled_orbital": {"eV": 2.15, "percent_on_the_guest": 68}, "lowest_empty_orbital": {"eV": 3.89, "percent_on_the_guest": 69}}, "0": {"nearest_atoms_Å": {"O": [2.11, 2.12, 2.14, 2.26], "La": [2.38]}, "largest_move_of_a_host_atom_Å": 0.79, "the_cell's_moment_μB": 0, "highest_filled_orbital": {"eV": 1.96, "percent_on_the_guest": 76}, "lowest_empty_orbital": {"eV": 4.32, "percent_on_the_guest": 6}}}}, "HSE06": {"moments_and_shares": "Hirshfeld's and Voronoi's, in our DFT code", "by_charge": {"+5": {"nearest_atoms_Å": {"O": [1.96, 1.96, 1.97, 1.97, 1.97, 1.97]}, "largest_move_of_a_host_atom_Å": 0.59, "the_cell's_moment_μB": 3, "moment_on_the_guest_μB": 1.96, "highest_filled_orbital": {"eV": -0.07, "percent_on_the_guest": 0}, "lowest_empty_orbital": {"eV": 2.5, "percent_on_the_guest": 54}}, "+4": {"nearest_atoms_Å": {"O": [1.95, 1.96, 2.08, 2.08, 2.08, 2.08]}, "largest_move_of_a_host_atom_Å": 0.58, "the_cell's_moment_μB": 2, "moment_on_the_guest_μB": 1.41, "highest_filled_orbital": {"eV": 0.37, "percent_on_the_guest": 49}, "lowest_empty_orbital": {"eV": 2.58, "percent_on_the_guest": 56}}, "+3": {"nearest_atoms_Å": {"O": [2.12, 2.12, 2.12, 2.12, 2.12, 2.12]}, "largest_move_of_a_host_atom_Å": 0.35, "the_cell's_moment_μB": 1, "moment_on_the_guest_μB": 0.84, "highest_filled_orbital": {"eV": 0.34, "percent_on_the_guest": 46}, "lowest_empty_orbital": {"eV": 2.8, "percent_on_the_guest": 70}}, "+2": {"nearest_atoms_Å": {"O": [2.18, 2.18, 2.18, 2.18, 2.18, 2.18]}, "largest_move_of_a_host_atom_Å": 0.3, "the_cell's_moment_μB": 0, "highest_filled_orbital": {"eV": 0.96, "percent_on_the_guest": 67}, "lowest_empty_orbital": {"eV": 5.12, "percent_on_the_guest": 47}}, "+1": {"nearest_atoms_Å": {"O": [2.2, 2.2, 2.21, 2.21, 2.51, 2.51]}, "largest_move_of_a_host_atom_Å": 0.28, "the_cell's_moment_μB": 1, "moment_on_the_guest_μB": 0.8, "highest_filled_orbital": {"eV": 2.07, "percent_on_the_guest": 59}, "lowest_empty_orbital": {"eV": 5.22, "percent_on_the_guest": 29}}, "0": {"nearest_atoms_Å": {"O": [2.1, 2.11, 2.14, 2.26], "La": [2.37]}, "largest_move_of_a_host_atom_Å": 0.81, "the_cell's_moment_μB": 0, "highest_filled_orbital": {"eV": 2.08, "percent_on_the_guest": 65}, "lowest_empty_orbital": {"eV": 5.36, "percent_on_the_guest": 4}}}}, "DD-RSH-CAM": {"moments_and_shares": "Hirshfeld's and Voronoi's, in our DFT code", "by_charge": {"+5": {"nearest_atoms_Å": {"O": [1.94, 1.94, 1.95, 1.95, 1.95, 1.95]}, "largest_move_of_a_host_atom_Å": 0.62, "the_cell's_moment_μB": 3, "moment_on_the_guest_μB": 2.12, "highest_filled_orbital": {"eV": -0.07, "percent_on_the_guest": 0}, "lowest_empty_orbital": {"eV": 3.93, "percent_on_the_guest": 55}}, "+4": {"nearest_atoms_Å": {"O": [1.94, 1.94, 2.06, 2.07, 2.07, 2.07]}, "largest_move_of_a_host_atom_Å": 0.61, "the_cell's_moment_μB": 2, "moment_on_the_guest_μB": 1.52, "highest_filled_orbital": {"eV": 0.34, "percent_on_the_guest": 47}, "lowest_empty_orbital": {"eV": 4.08, "percent_on_the_guest": 55}}, "+3": {"nearest_atoms_Å": {"O": [2.11, 2.11, 2.11, 2.11, 2.11, 2.11]}, "largest_move_of_a_host_atom_Å": 0.36, "the_cell's_moment_μB": 1, "moment_on_the_guest_μB": 0.89, "highest_filled_orbital": {"eV": 0.24, "percent_on_the_guest": 42}, "lowest_empty_orbital": {"eV": 4.29, "percent_on_the_guest": 70}}, "+2": {"nearest_atoms_Å": {"O": [2.18, 2.18, 2.18, 2.18, 2.18, 2.18]}, "largest_move_of_a_host_atom_Å": 0.3, "the_cell's_moment_μB": 0, "highest_filled_orbital": {"eV": 0.85, "percent_on_the_guest": 67}, "lowest_empty_orbital": {"eV": 6.29, "percent_on_the_guest": 4}}, "+1": {"nearest_atoms_Å": {"O": [2.2, 2.2, 2.21, 2.21, 2.51, 2.51]}, "largest_move_of_a_host_atom_Å": 0.28, "the_cell's_moment_μB": 1, "moment_on_the_guest_μB": 0.83, "highest_filled_orbital": {"eV": 1.91, "percent_on_the_guest": 58}, "lowest_empty_orbital": {"eV": 6.34, "percent_on_the_guest": 5}}, "0": {"nearest_atoms_Å": {"O": [2.1, 2.11, 2.13, 2.26], "La": [2.38]}, "largest_move_of_a_host_atom_Å": 0.83, "the_cell's_moment_μB": 0, "highest_filled_orbital": {"eV": 2.31, "percent_on_the_guest": 63}, "lowest_empty_orbital": {"eV": 6.41, "percent_on_the_guest": 4}}}}}, "structure": {"host": {"relaxed_in": "r²SCAN", "relaxed_by": "our DFT code", "cell": {"a": 3.935, "c": 6.127}, "sites": [["La", "2d", "1/3", "2/3", 0.2462], ["O", "1a", 0, 0, 0], ["O", "2d", "1/3", "2/3", 0.6461]], "starting_structure": "a calculated one from the Materials Project"}, "defect_in_r²SCAN": {"supercell_vectors_Å": [[7.871, 0.0, -6.127], [-3.935, 6.816, -6.127], [3.935, 6.816, 6.127]], "the_16_nearest_atoms_from_the_guest_by_charge_Å": {"+6": [["O", 0.03, 0.0, -1.91], ["O", -1.4, -0.8, 1.07], ["O", -0.01, 1.61, 1.08], ["O", 1.4, -0.82, 1.08], ["O", -1.78, 1.03, -0.68], ["O", 1.8, 1.03, -0.62], ["O", -0.01, -2.07, -0.66], ["La", 0.02, 2.62, -1.37], ["La", 2.27, -1.32, -1.36], ["La", -2.27, -1.3, -1.38], ["La", 2.01, 1.15, 2.4], ["La", 0.0, -2.32, 2.42], ["La", -2.0, 1.16, 2.44], ["O", 0.0, -0.01, 3.78], ["La", -3.85, 2.22, -0.87], ["La", 0.0, -4.45, -0.87]], "+5": [["O", -1.49, -0.84, 1.01], ["O", -1.48, 0.86, -1.01], ["O", 0.01, 1.71, 1.0], ["O", 1.48, -0.87, 1.0], ["O", -0.01, -1.72, -1.0], ["O", 1.49, 0.85, -1.0], ["La", 2.12, 1.2, 2.08], ["La", -0.01, -2.43, 2.08], ["La", 0.02, 2.43, -2.09], ["La", -2.11, -1.2, -2.1], ["La", 2.11, -1.23, -2.08], ["La", -2.09, 1.23, 2.1], ["O", 0.01, 0.0, 3.52], ["O", 0.01, 0.0, -3.52], ["O", -3.8, 2.19, 0.91], ["O", -3.8, -2.2, -0.91]], "+4, not settled": [["O", 0.0, 0.0, -2.08], ["O", 0.0, 1.8, 1.1], ["O", 1.55, -0.9, 1.1], ["O", -1.56, -0.9, 1.1], ["O", -1.79, 1.04, -0.58], ["O", 1.8, 1.03, -0.58], ["O", -0.01, -2.07, -0.58], ["La", 0.02, 2.51, -1.38], ["La", -2.18, -1.24, -1.38], ["La", 2.17, -1.27, -1.38], ["La", -2.0, 1.17, 2.22], ["La", 2.01, 1.15, 2.22], ["La", -0.01, -2.32, 2.22], ["O", 0.0, 0.0, 3.71], ["La", 0.0, -4.44, -1.01], ["La", 3.85, 2.22, -1.01]], "+3": [["O", -1.69, 0.97, -0.88], ["O", 0.0, -1.94, -0.88], ["O", 1.68, 0.98, -0.88], ["O", 1.69, -0.97, 0.88], ["O", 0.0, 1.95, 0.88], ["O", -1.69, -0.98, 0.88], ["La", 0.0, -2.4, 1.82], ["La", -2.08, 1.2, 1.82], ["La", 2.08, 1.2, 1.82], ["La", 0.0, 2.39, -1.83], ["La", 2.07, -1.2, -1.83], ["La", -2.08, -1.2, -1.83], ["O", 0.0, 0.0, 3.29], ["O", 0.0, 0.0, -3.3], ["O", 0.01, -4.5, 0.88], ["O", -3.9, 2.24, 0.88]], "+2": [["O", -1.73, 1.0, -0.87], ["O", 1.73, 1.0, -0.87], ["O", 0.0, 2.0, 0.87], ["O", 1.74, -1.0, 0.87], ["O", -1.74, -1.0, 0.87], ["O", 0.0, -2.0, -0.87], ["La", 0.0, -2.36, 1.78], ["La", -2.05, -1.18, -1.78], ["La", 0.0, 2.36, -1.79], ["La", 2.05, -1.18, -1.78], ["La", 2.05, 1.18, 1.79], ["La", -2.05, 1.19, 1.78], ["O", 0.0, -0.01, 3.36], ["O", 0.0, -0.01, -3.36], ["O", -0.01, 4.5, -0.88], ["O", 3.89, 2.26, 0.88]], "+1": [["O", -1.78, 0.99, -0.84], ["O", 1.78, -0.99, 0.84], ["O", 0.03, 2.04, 0.85], ["O", -0.03, -2.04, -0.85], ["O", 2.01, 1.18, -0.95], ["O", -2.01, -1.18, 0.95], ["La", -2.05, 1.1, 1.72], ["La", 2.05, -1.11, -1.72], ["La", -0.05, -2.32, 1.73], ["La", 0.05, 2.32, -1.73], ["La", 2.1, 1.2, 1.68], ["La", -2.11, -1.2, -1.68], ["O", -0.01, -0.04, 3.34], ["O", 0.01, 0.04, -3.34], ["O", 0.01, -4.49, 0.88], ["O", -0.01, 4.49, -0.88]], "0": [["O", -2.1, 0.15, -0.12], ["O", 2.08, 0.31, -0.24], ["O", 0.01, 1.32, 1.69], ["O", 0.01, -0.89, -2.08], ["La", 0.13, 1.83, -1.53], ["La", -1.93, -2.09, -0.84], ["La", 2.0, -2.01, -0.89], ["La", -1.98, 0.2, 2.27], ["La", 2.04, 0.27, 2.23], ["O", 0.08, -3.26, -0.23], ["O", 2.09, -2.02, 1.55], ["O", -1.95, -2.12, 1.67], ["O", 0.1, 3.75, -0.23], ["La", 0.09, -3.12, 2.18], ["O", 0.09, -0.96, 3.8], ["O", -2.05, 2.6, -2.36]]}}}, "notes": {"on all the methods": ["Charges from +6 to 0 were calculated, in a supercell of 60 atoms whose images lie 10.0 Å apart. There, at one mean-value k-point, away from Γ, VASP relaxed 127 defect structures with PBEsol, and then, with r²SCAN, the best at each charge that the defect held. A relaxation stops, often at its first step in the second functional, once it is predicted to gain under 4 meV more in the first or 8 meV in the second (16 after its first step), and that gain is counted. One that runs out of steps may have up to 50 meV left. The size correction (after Kumagai and Oba) uses a static permittivity of 26 to 27 by axis. Of the structures in PBEsol, 84 began from random places, at charges of +6, +5, +4, +3, +2, +1 and 0, and five of these came to no usable end. Where PBEsol left other forms near the best there, the lowest few were relaxed in r²SCAN too. Last, 13 in PBEsol began from the best structure of a nearby charge. That stage found no clearly lower state that is counted. Since the first supercell's size can decide between close structures, one more of them, at a charge of +6, was relaxed in r²SCAN in a larger one too. That gave no usable energy.", "Only its likeliest places and some random ones were calculated, so a lower one may have been missed.", "A guest that takes a host atom's site, and leaves that atom between the others, can count as this defect too, but the search often misses such forms. The values aren't compared with those of the two as separate defects, which may cost less.", "Only the nearest neighbours are listed, so longer bonds may be left out.", "Every value leaves out spin–orbit coupling, which in r²SCAN hardly changes the host's gap.", "The host was relaxed with its symmetry kept. On a coarser k-mesh that both codes took, VASP's gap with the supercell's PAW files differs from our DFT code's in HSE06 by +0.012 eV (+0.2%), and in DD-RSH-CAM by +0.013 eV (+0.2%).", "DD-RSH-CAM's share of exact exchange comes from the electronic permittivity in r²SCAN, and wasn't made self-consistent. Fitted to the screening in the random-phase approximation on r²SCAN's bands, its inverse range is 1.44 Å⁻¹.", "The search can still miss a lower structure. In 91 settled defects of a random sample, twelve further random starting structures at each charge that they held lowered the least energy at some Fermi level by over 0.1 eV in 11, in r²SCAN's first supercell. The median of those falls was 0.4 eV (17% of the gap), and the largest 1.9 eV. Counting unstable charges too, 27 of 424 states fell by over 0.1 eV. This record's values include no such further random structures.", "To scale any error here, 0.1 eV is 1.9% of this crystal's gap in HSE06. The tests and other runs of ours that the methods' notes cite mostly used earlier builds of the programs."], "on r²SCAN": ["Aligned by the mean electrostatic potential, HSE06's valence-band top lies 0.69 eV below r²SCAN's, and its conduction-band bottom 0.35 eV above r²SCAN's, whose gap is 4.24 eV with the supercell's settings. Unless it is said below, a deep level stays put while those edges move, so its depth changes by that edge's shift.", "With r²SCAN, VASP also relaxed the states that are stable or nearly so in a larger supercell, of 120 atoms whose images lie 13.6 Å apart, and corrected them likewise. That changed their energies by −0.29 eV at +6, −0.06 eV at +5, −0.20 eV at +4, −0.09 eV at +3, +0.01 eV at +2, +0.01 eV at +1 and −0.04 eV at 0. The results include those changes, while the structures and the relaxation that follows a capture are the first cell's. Any other charge takes the change of the nearest one that was repeated. Counting from the valence-band top, the first cell alone gave (+5/+3) at 1.10 eV; (+3/+2) at 1.58 eV; (+2/+1) at 3.39 eV; (+1/0) at 3.89 eV. A still larger cell might move (+6/+5), (+5/+4), (+4/+3) and (+3/+2) by up to as much again, either way.", "At a charge of +2, it has 6 O at 2.18 Å. At a charge of +1, with one unpaired electron and 79% of the atoms' spin on one Ru, it has 6 O at 2.20 to 2.51 Å. At a charge of +3, with one unpaired electron and 87% of the atoms' spin on one Ru, it has 6 O at 2.14 Å. At a charge of +4, it has 7 O at 2.08 to 2.15 Å. At a charge of 0, it has 4 O at 2.11 to 2.26 Å and 1 La at 2.38 Å, and one La atom has moved 0.8 Å away from it.", "At a charge of +1 the defect can capture a hole from the valence-band top, which frees 3.39 eV. The atoms then move, by 4.6 amu^½ Å in mass-weighted distance, and give 1.37 eV to phonons, so the emission peaks at 2.02 eV. Of that relaxation, 0.33 eV is the correction for the cell's size, mostly for the ions' polarisation beyond it. The motion and its forces are only those within the cell. By the forces that set off that motion, the phonons' mean energy is 42 meV, and so the Huang–Rhys factor is 32. That makes the band 0.57 eV wide at half its height in the cold, and 0.69 eV at 300 K. The two states' parabolas cross 0.75 eV up, which is the classical barrier to capture without light. Any error in HSE06's gap passes into these energies. Stiff modes rule the phonons' mean energy, so the Huang–Rhys factor is a lower bound. This isn't the light of a transition within Ru's own d or f shells, which wasn't calculated. The hole is taken from its band's edge, though by this method it first traps itself in this crystal, by 0.55 eV, which would lower the zero-phonon line by as much. In our tests of an earlier version of this method in GaN, emission peaks were 0.15 to 0.9 eV too low, or 4 to 26% of its gap.", "Where Ru has a partly filled d or f shell, its levels are less sure, since r²SCAN misplaces such a shell. The spin isn't settled, since in the first supercell, with two unpaired electrons the charge of +4 lies only about 0.05 eV higher than with none. Much of the conduction-band bottom lies on La, whose 4f levels r²SCAN misplaces, so the defect's levels are less sure than usual. No run was made at a negative charge, since the search stops where PBEsol shows no level of the defect's own for more electrons, so such a state isn't ruled out. That near the valence-band top, and at so high a charge, (+6/+5) may not lie in the gap at all, given the error of the correction for the cell's size. At a charge of +6 the correction for the cell's size is 3.7 eV. It takes the charge as a point, and hasn't been tested here at so high a charge, so what rests on that state is less sure than usual.", "With the Fermi level less than 1.24 eV above the valence-band top its energy is below zero, so it would form until it had pushed the Fermi level back.", "The size correction reaches 3.7 eV in the first supercell, so the energy at a charge of +6, +5 and +4 is less sure. The level (+6/+5) lies inside r²SCAN's own valence band, and would leave the gap if it moved with that edge to HSE06's. By this method, the last hole at a charge of +6 is bound hardly more deeply, if at all, than one that traps itself in the perfect crystal, which gains 0.55 eV with its self-interaction avoided. So it may belong or pass to the host, and that charge may not be stable. The charge +4 is stable by only 0.09 eV, which is within this method's error, so it may not be stable at all. Its structure at a charge of +6 and +5 isn't described here, and may differ by bonds that are broken or made. HSE06 often makes so wide a gap too narrow, by a few tenths of an eV or, in the widest, by over 2 eV, so levels may lie further from one edge or both than is given, and one just inside the true gap may be missed. The edges' error also passes into the formation energies of charged states, and of those with a shallow or localised carrier.", "The chemical potentials rest on energies at 0 K in r²SCAN, by our DFT code, of the elements, the host and any competing phases, each relaxed within its symmetry and searched for lower magnetic states in small cells. Those phases were picked from lists of known and predicted crystals by earlier calculations and learned potentials' estimates, so one may have been missed. Unmeasured cells that seem to be only the host with a little of the guest weren't counted."], "on HSE06": ["Our DFT code then relaxed the perfect cell and eight of the defect's structures in HSE06, on the same lattice. The perfect cell's atoms moved by up to 0.01 Å, which gained 0.01 eV, and the defect's structures were given the same moves beforehand. The valence-band top and the gap of 5.23 eV are HSE06's by our DFT code for the crystal's own cell, whose atoms were relaxed likewise, but on a k-mesh and with its symmetry kept. That narrowed the gap by 0.05 eV.", "At each structure's end our DFT code searched for a lower electronic state, with the net spin free. The atoms were held in that search, so it can miss a state that is lower only once they have moved. For the states that count it found none more than 0.03 eV lower.", "With r²SCAN, VASP also relaxed the states that are stable or nearly so in a larger supercell, of 120 atoms whose images lie 13.6 Å apart, and corrected them likewise. That changed their energies by −0.29 eV at +6, −0.06 eV at +5, −0.20 eV at +4, −0.09 eV at +3, +0.01 eV at +2, +0.01 eV at +1 and −0.04 eV at 0. HSE06 wasn't run in that cell, and its energies at those charges are given the same changes. A still larger cell might move a level by up to as much again, either way. Any other charge takes the change of the nearest one that was repeated.", "As the Fermi level rises through the gap, the defect's charge goes from +5 to +4, then +3, then +2, then +1, then 0. (+5/+4) lies 0.83 eV above the valence-band top and 4.40 eV below the conduction-band bottom. (+4/+3) lies 1.12 eV above the valence-band top and 4.11 eV below the conduction-band bottom. (+3/+2) lies 1.62 eV above the valence-band top and 3.61 eV below the conduction-band bottom. (+2/+1) lies 3.38 eV above the valence-band top and 1.86 eV below the conduction-band bottom. (+1/0) lies 3.81 eV above the valence-band top and 1.42 eV below the conduction-band bottom. No negative state was found to be stable in the gap.", "Counting from the valence-band top, the study from r²SCAN's energies, in HSE06's gap of 5.28 eV on r²SCAN's structure, has (+6/+5) at 0.08 eV; (+5/+4) at 1.00 eV; (+4/+3) at 1.17 eV; (+3/+2) at 1.69 eV; (+2/+1) at 3.39 eV; (+1/0) at 3.83 eV.", "At a charge of +2, it has 6 O at 2.18 Å. At a charge of +3, with one unpaired electron and 84% of the atoms' spin on one Ru, it has 6 O at 2.12 Å. At a charge of +1, with one unpaired electron and 79% of the atoms' spin on one Ru, it has 6 O at 2.20 to 2.51 Å. At a charge of +4, with two unpaired electrons and 71% of the atoms' spin on one Ru, it has 6 O at 1.95 to 2.08 Å. At a charge of 0, it has 4 O at 2.10 to 2.26 Å and 1 La at 2.37 Å, and one La atom has moved 0.8 Å away from it.", "The defect's own relaxation in HSE06 gained 0.07 eV at +6, 0.05 eV at +5, 0.04 eV at +4, 0.02 eV at +3, 0.03 eV at +2, 0.03 eV at +1 and 0.02 eV at 0.", "At a charge of +1 the defect can capture a hole from the valence-band top, which frees 3.38 eV. The atoms then move, by 4.5 amu^½ Å in mass-weighted distance, and give 1.50 eV to phonons, so the emission peaks at 1.88 eV. Of that relaxation, 0.37 eV is the correction for the cell's size, mostly for the ions' polarisation beyond it. The motion and its forces are only those within the cell. By the forces that set off that motion, the phonons' mean energy is 45 meV, and so the Huang–Rhys factor is 33. That makes the band 0.61 eV wide at half its height in the cold, and 0.73 eV at 300 K. The two states' parabolas cross 0.59 eV up, which is the classical barrier to capture without light. Any error in HSE06's gap passes into these energies. Stiff modes rule the phonons' mean energy, so the Huang–Rhys factor is a lower bound. This isn't the light of a transition within Ru's own d or f shells, which wasn't calculated. This hybrid's light, as it's calculated here, wasn't checked against measurement.", "Where Ru has a partly filled d or f shell, its levels are less sure, since its starting structures and spins come from semilocal functionals, and a hybrid too can misplace such a shell. Much of the conduction-band bottom lies on La, whose 4f levels r²SCAN misplaces, so the defect's levels are less sure than usual. No run was made at a negative charge, since the search stops where PBEsol shows no level of the defect's own for more electrons, so such a state isn't ruled out. At a charge of +5 the correction for the cell's size is 1.6 eV. It takes the charge as a point, and hasn't been tested here at so high a charge, so what rests on that state is less sure than usual.", "HSE06 often makes so wide a gap too narrow, by a few tenths of an eV or, in the widest, by over 2 eV, so levels may lie further from one edge or both than is given, and one just inside the true gap may be missed."], "on DD-RSH-CAM": ["Our DFT code then relaxed the perfect cell and eight of the defect's structures in DD-RSH-CAM, on the same lattice. The perfect cell's atoms moved by up to 0.01 Å, which gained 0.03 eV, and the defect's structures were given the same moves beforehand. The valence-band top and the gap of 6.23 eV are DD-RSH-CAM's by our DFT code for the crystal's own cell, whose atoms were relaxed likewise, but on a k-mesh and with its symmetry kept. That narrowed the gap by 0.07 eV. DD-RSH-CAM's share of exact exchange falls from 100% at short range to 22% at long range, which is the inverse of the crystal's electronic permittivity, and is half way between at 0.3 Å.", "At each structure's end our DFT code searched for a lower electronic state, with the net spin free. The atoms were held in that search, so it can miss a state that is lower only once they have moved. For the states that count it found none more than 0.03 eV lower.", "With r²SCAN, VASP also relaxed the states that are stable or nearly so in a larger supercell, of 120 atoms whose images lie 13.6 Å apart, and corrected them likewise. That changed their energies by −0.29 eV at +6, −0.06 eV at +5, −0.20 eV at +4, −0.09 eV at +3, +0.01 eV at +2, +0.01 eV at +1 and −0.04 eV at 0. DD-RSH-CAM wasn't run in that cell, and its energies at those charges are given the same changes. A still larger cell might move a level by up to as much again, either way. Any other charge takes the change of the nearest one that was repeated.", "As the Fermi level rises through the gap, the defect's charge goes from +5 to +4, then +3, then +2, then +1, then 0. (+5/+4) lies 1.49 eV above the valence-band top and 4.74 eV below the conduction-band bottom. (+4/+3) lies 1.85 eV above the valence-band top and 4.39 eV below the conduction-band bottom. (+3/+2) lies 2.31 eV above the valence-band top and 3.92 eV below the conduction-band bottom. (+2/+1) lies 4.01 eV above the valence-band top and 2.23 eV below the conduction-band bottom. (+1/0) lies 4.62 eV above the valence-band top and 1.61 eV below the conduction-band bottom. No negative state was found to be stable in the gap.", "Counting from the valence-band top, the study from r²SCAN's energies, in HSE06's gap of 5.3 eV, has (+6/+5) at 0.08 eV; (+5/+4) at 1.00 eV; (+4/+3) at 1.17 eV; (+3/+2) at 1.69 eV; (+2/+1) at 3.39 eV; (+1/0) at 3.83 eV. That puts (+6/+5) 5.20 eV, (+5/+4) 4.29 eV, (+4/+3) 4.11 eV, (+3/+2) 3.60 eV, (+2/+1) 1.90 eV and (+1/0) 1.45 eV below HSE06's conduction-band bottom.", "At a charge of +2, it has 6 O at 2.18 Å. At a charge of +3, with one unpaired electron and 88% of the atoms' spin on one Ru, it has 6 O at 2.11 Å. At a charge of +1, with one unpaired electron and 81% of the atoms' spin on one Ru, it has 6 O at 2.20 to 2.51 Å. At a charge of +4, with two unpaired electrons and 76% of the atoms' spin on one Ru, it has 6 O at 1.94 to 2.07 Å. At a charge of 0, it has 4 O at 2.10 to 2.26 Å and 1 La at 2.38 Å, and one La atom has moved 0.8 Å away from it.", "The defect's own relaxation in DD-RSH-CAM gained 0.18 eV at +6, 0.13 eV at +5, 0.10 eV at +4, 0.05 eV at +3, 0.04 eV at +2, 0.04 eV at +1 and 0.04 eV at 0.", "At a charge of +3 the defect can capture an electron from the conduction-band bottom, which frees 3.92 eV. The atoms then move, by 2.3 amu^½ Å in mass-weighted distance, and give 0.94 eV to phonons, so the emission peaks at 2.98 eV. Of that relaxation, 0.40 eV is the correction for the cell's size, mostly for the ions' polarisation beyond it. The motion and its forces are only those within the cell. By the forces that set off that motion, the phonons' mean energy is 56 meV, and so the Huang–Rhys factor is 17. That makes the band 0.54 eV wide at half its height in the cold, and 0.61 eV at 300 K. The two states' parabolas cross 2.4 eV up, which is the classical barrier to capture without light. Any error in DD-RSH-CAM's gap passes into these energies. Stiff modes rule the phonons' mean energy, so the Huang–Rhys factor is a lower bound. This isn't the light of a transition within Ru's own d or f shells, which wasn't calculated. This hybrid's light, as it's calculated here, wasn't checked against measurement.", "Where Ru has a partly filled d or f shell, its levels are less sure, since its starting structures and spins come from semilocal functionals, and a hybrid too can misplace such a shell. Much of the conduction-band bottom lies on La, whose 4f levels r²SCAN misplaces, so the defect's levels are less sure than usual. No run was made at a negative charge, since the search stops where PBEsol shows no level of the defect's own for more electrons, so such a state isn't ruled out. At a charge of +5 the correction for the cell's size is 1.6 eV. It takes the charge as a point, and hasn't been tested here at so high a charge, so what rests on that state is less sure than usual.", "In our tests on oxides of Zn, Cd or main-group metals, DD-RSH-CAM's gap was usually wider than the measured one, in nine of them by 0.7 eV on average. So this gap may be too wide, and levels may lie nearer one edge or both than is given."]}, "run_times": ["HSE06 single point, with a search for lower states, in our DFT code, 2 runs (60 to 61 atoms): 315 to 355 s each on 8 vCPUs (AMD EPYC, Intel Xeon).", "HSE06 relaxation, with a search for lower states, in our DFT code, 9 runs (60 to 61 atoms): 194 to 2,362 s each on 8 vCPUs (AMD EPYC, Intel Xeon).", "HSE06 band edges of the host in our DFT code (5 atoms): 12 s on 16 vCPUs (AMD EPYC).", "HSE06 relaxation of the host's own cell in our DFT code (5 atoms): 23 s on 8 vCPUs (AMD EPYC).", "HSE06 band edges of the host in our DFT code (5 atoms): 26 s on 8 vCPUs (AMD EPYC).", "DD-RSH-CAM single point, with a search for lower states, in our DFT code, 2 runs (60 to 61 atoms): 382 to 554 s each on 8 vCPUs (AMD EPYC, Intel Xeon).", "DD-RSH-CAM relaxation, with a search for lower states, in our DFT code, 9 runs (60 to 61 atoms): 399 to 4,713 s each on 8 vCPUs (AMD EPYC, Intel Xeon).", "DD-RSH-CAM band edges of the host in our DFT code (5 atoms): 14 s on 16 vCPUs (AMD EPYC).", "DD-RSH-CAM relaxation of the host's own cell in our DFT code (5 atoms): 40 s on 8 vCPUs (Intel Xeon).", "DD-RSH-CAM band edges of the host in our DFT code (5 atoms): 98 s on 8 vCPUs (Intel Xeon).", "HSE06 single point of a reference in our DFT code (2 atoms): 45 s on 8 vCPUs (AMD EPYC).", "r²SCAN single point, with a search for lower states, in our DFT code, 8 runs (60 to 61 atoms): 45 to 325 s each on 8 vCPUs (AMD EPYC, Intel Xeon).", "r²SCAN single point of a reference in our DFT code (2 atoms): 10 s on 8 vCPUs (AMD EPYC).", "G₀W₀ of the host in our DFT code (5 atoms): 14 s on 16 vCPUs (AMD EPYC).", "G₀W₀ of a doped supercell in our DFT code, 3 runs (61 atoms): 74 to 82 s each on 16 vCPUs (AMD EPYC, Intel Xeon)."]}